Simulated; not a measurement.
{"formula": "Zn2GeO4", "space_group": "R-3", "property": "surface energy and band edges", "of": {"face": "(1 0 -1 1)", "terminations": ["O (out of ZnO), with Zn at 0.58 Å, Zn at 1.31 Å, O at 1.55 Å, Ge at 1.69 Å, 2 O at 1.86 Å and O at 2.20 Å beneath it as cut", "O, with Zn at 0.87 Å, Ge at 1.65 Å, O at 1.78 Å, Zn (out of ZnO) at 1.98 Å and 2 O at 2.24 Å beneath it as cut"]}, "method": {"name": "r²SCAN on a slab, with HSE06 for the band edges that are marked so", "program": "dft", "known_error": "In our tests on ten faces, ionisation energies were on average 0.4 eV off in HSE06 and 0.8 in r²SCAN, and up to 1.1 and 1.7 too low (MgO), and seven faces' affinities 0.3 and 0.4 eV off on average, and up to 0.9 and 1.2; the surface energy is untested."}, "notes": ["The band edges are the crystal's own, and leave out the face's states in the gap, which either side may hold.", "The cut isn't flat, but goes round some atoms.", "The cut breaks 13.5 Zn–O (1.94 to 1.98 Å) bonds per nm², for the two new faces together.", "The slab's two sides differ, so its energy and stress are their means, and any pair of numbers is in the order of the terminations.", "The slab is bare and stoichiometric. A learned potential (PET-OMat) chose its cut and starting positions, from which r²SCAN relaxed it, with its middle held. A reconstruction may have been missed.", "The remaining notes are on the crystal's structure and ground state.", "A real form can lie above another if it is made at high pressure or temperature. DFT can also misrank two forms, as r²SCAN puts rutile above anatase, and hcp Co above bcc.", "The gap in r²SCAN is typically 20 to 30% too narrow, by our tests."], "caution": "Some of these results are doubtful; see the notes after them.", "structure": {"cell": {"a": 14.249, "c": 9.516}, "sites": [["Zn", "18f", 0.0215, 0.2117, 0.0843], ["Zn", "18f", 0.0243, 0.2152, 0.4172], ["Ge", "18f", 0.0196, 0.2143, 0.7498], ["O", "18f", 0.0027, 0.3279, 0.7485], ["O", "18f", 0.0842, 0.2088, 0.9037], ["O", "18f", 0.0877, 0.2106, 0.5976], ["O", "18f", 0.1015, 0.2142, 0.2501]], "relaxed_in": "r²SCAN", "starting_structure": "a measured one from the Crystallography Open Database", "slab": {"atoms": 126, "thickness_A": 22.6, "surface_cell": {"a": 8.82, "b": 8.82, "gamma": 107.8}}}, "values": {"mean_surface_energy_J_per_m2": 1.22, "ionisation_energy_eV": [7.84, 7.74], "electron_affinity_eV": [5.11, 5.01], "ionisation_energy_hse06_eV": [8.76, 8.66], "electron_affinity_hse06_eV": [4.7, 4.6], "filled_surface_states_above_valence_top_eV": 0.77, "mean_tensile_surface_stress_averaged_over_directions_N_per_m": 0.2, "outer_atoms_move_out_from_slab_middle_A": [{"O": -0.11}, {"O": -0.62}]}, "ground_state": {"method": "r²SCAN", "program": "dft", "energy_above_hull_meV_per_atom": 8, "magnetic_order": "none"}, "notes_on_the_results": {"notes": ["Relaxing forms new Zn–O bonds of 1.91 Å in place of severed ones.", "It moves O atoms by up to 1.4 Å, so the values are of a face that has rearranged, and may no longer end as it was cut.", "The remaining notes are on the crystal's structure and ground state.", "The crystal lies 8 meV per atom above another structure of this formula, one from Alexandria in space group P4_122."]}, "run_times": {"this_property": ["The learned potential PET-OMat, first guess at the structure, which DFT may not use (42 atoms): 10 s on 4 vCPUs (AMD EPYC).", "The learned potential PET-OMat, screening and relaxations of candidate slabs, 4 runs: from 2.4 min (at most 128 atoms, 1 face) to 11 min (at most 200 atoms, 6 faces) on 16 vCPUs (Intel Xeon), summing to 24 min.", "r²SCAN relaxation in a fixed cell, 6 runs (4 k-points, cell with vacuum): from 45 s (84 atoms, 5 steps) to 3.5 min (210 atoms, 6 steps) on 16 vCPUs (AMD EPYC), summing to 11 min.", "r²SCAN single point, 17 runs: from 13 s (42 atoms, 36 k-points) to 11 min (126 atoms, 49 k-points, cell with vacuum) on 16 vCPUs (AMD EPYC), summing to 38 min.", "r²SCAN single point with band energies, 4 runs: from 9 s (42 atoms, 3×3×3 k-mesh, bands at 1 k-point) to 5.0 min (210 atoms, 6 k-points, bands at 17 k-points, cell with vacuum) on 16 vCPUs (AMD EPYC), summing to 11 min.", "HSE06 single point (42 atoms, 3×3×3 k-mesh): 47 s on 16 vCPUs (AMD EPYC).", "HSE06 single point, 2 runs (cell with vacuum): 32 min (84 atoms, 4 k-points) and 57 min (126 atoms, 2 k-points) on 32 vCPUs.", "HSE06 single point (84 atoms, 4 k-points, cell with vacuum): 1.8 h on 16 vCPUs (AMD EPYC).", "Together these used 99 vCPU-hours.", "These runs were for 4 cuts of its faces together."]}}